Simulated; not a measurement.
{"formula": "Li2PuPN", "space_group": "I4/mcm", "property": "refractive index and optical absorption", "method": {"name": "r²SCAN by independent particles, moved to HSE06's gap, without excitons, local fields, phonons or spin–orbit coupling", "program": "dft", "known_error": "In our test on PbTe, whose gap spin–orbit coupling nearly closes, this method falsely made it a solar cell of 28% efficiency."}, "notes": ["Spin–orbit coupling, which is left out, splits a partly filled f shell, and may change the gap and this spectrum markedly.", "The onsets share the error of HSE06's gap. We have no test on such magnets, and in our tests on four magnetic dioxides of actinides HSE06 missed the measured gap by 0.3 eV on average.", "The remaining notes are on the crystal's structure and ground state.", "A partly filled 5f shell has several states in r²SCAN, and a calculation can end in one that is up to 0.1 eV per atom above the lowest, with another gap and another ranking of the magnetic orders.", "r²SCAN puts the filled 5f levels of plutonium too high and the empty ones too low, so the real gap may be much wider than r²SCAN's.", "The ground state's two gaps alone don't show whether spin–orbit coupling has inverted the bands.", "With spin–orbit coupling a gap in r²SCAN is usually too narrow, unless the bands are inverted, so it needn't be nearer the real one than the gap without.", "r²SCAN can choose the wrong magnetic order, or give one to a crystal that really has none."], "caution": "Some of these results are doubtful; see the notes after them.", "values": {"refractive_index_at_long_wavelengths": 3.61, "electronic_permittivity": 13.0, "refractive_index_at_589_nm": 3.24, "refractive_index_at_589_nm_by_polarisation": {"across c": 3.12, "along c": 3.52}, "birefringence_at_long_wavelengths": 0.643, "birefringence_at_589_nm": 0.455, "abbe_number": null, "onset_of_direct_absorption_at_1_per_μm_eV": 0.78, "onset_above_band_gap_eV": 0.04, "onset_of_direct_absorption_at_10_per_μm_eV": 1.41, "direct_absorption_at_589_nm_per_μm": 31, "efficiency_of_an_ideal_solar_cell_0.5_μm_thick_by_direct_absorption_percent": 23.8}, "structure": {"cell": {"a": 5.826, "c": 8.768}, "sites": [["Li", "8h", 0.167, 0.667, 0], ["Pu", "4a", 0, 0, 0.25], ["P", "4b", 0, 0.5, 0.25], ["N", "4c", 0, 0, 0]], "relaxed_in": "r²SCAN", "starting_structure": "a calculated one from the Alexandria database"}, "ground_state": {"method": "r²SCAN", "program": "dft", "energy_above_hull_meV_per_atom": 43, "magnetic_order": "antiferromagnetic"}, "notes_on_the_results": {"notes": ["Spin–orbit coupling takes much of r²SCAN's gap, so this spectrum, which lacks it, may be far from the real one.", "Every transition is moved up by 0.47 eV, which makes the least direct gap 0.78 eV, as in HSE06. The band gap in HSE06 is 0.74 eV, and without phonons nothing is absorbed between the two.", "The transition across r²SCAN's least direct gap is weak: its Kane energy 2|p|²/m is 0.85 eV, as a mean over polarisations (1.3 across c and 0.00 along c). The first transition at that point whose mean Kane energy is 1 eV or more lies 2.76 eV higher.", "Some polarisation reaches 1 per μm at 0.78 eV, and at 1.25 eV all of them do, a spread of 0.47 eV. By axis, it is first reached at 0.78 eV across c and 1.25 eV along c.", "Up to 8 eV, the mean ε₂, smoothed by 0.1 eV, has peaks of 7.0 at 0.9 eV, 8.1 at 2.1 eV, 16 at 3.6 eV and 9.3 at 6.5 eV.", "Light of 589 nm lies above the direct gap, so the index there is the real part of a complex one, which we haven't tested and which can change fast with the wavelength. The mean index doesn't rise from 656 nm to 486, where it is 3.69 and 3.67, so it has no Abbe number.", "Sunlight (AM1.5G) offers 58.0 mA/cm² above the band gap of 0.74 eV, of which a film 500 nm thick on a mirror, with no reflection at its front, absorbs 55.6. With only the radiative loss of a perfect absorber with that gap, a film's efficiency would be 23.8%. That is as uncertain as the absorption near the edge.", "The shift exceeds the gap that it corrects, so the strength of the absorption near the edge is uncertain. Where that absorption is strong, the index is uncertain too, even at long wavelengths. In a magnet one shift for all transitions is crude, and those within an ion's own shell, which colour many such crystals, are missing. Its magnetic order, with its orbitals, has less symmetry than the given structure, and so adds to any difference between polarisations. Domains, or warmth, would average that part out. With Pu, spin–orbit coupling could lower the edge by anything from almost nothing to about 1.2 eV, and no value from this spectrum is corrected for that. If p, d or f levels of Pu form a band edge, spin–orbit coupling mixes them, which can brighten a weak or forbidden transition, though not one that parity forbids, and can shrink the spread between polarisations. r²SCAN misplaces the f levels of Pu, so the transitions from or to them are unreliable.", "The order of its spins splits polarisations that the given structure makes alike, so the spread of the onsets is unsure, and the birefringence may owe something to that order.", "The remaining notes are on the crystal's structure and ground state.", "The ground state's moments on plutonium are the spins alone, without the orbital moments that spin–orbit coupling brings. The real moments on plutonium, and their order, may be quite different, or they may vanish.", "In its magnetic order, a distortion strains the crystal by up to 0.7% and shifts atoms by up to 0.01 Å, which is averaged out in the structure that is given."]}, "run_times": {"this_property": ["HSE06 single point with band energies, 3 runs (20 atoms, 32 k-points, spin-polarised): from 6.2 min (bands at 6 k-points) to 7.9 min (bands at 7 k-points) on 16 vCPUs (Intel Xeon), summing to 22 min.", "PBEsol+U single point, 2 runs (20 atoms, 8 k-points, spin-polarised): 8 to 11 s each on 4 vCPUs (Intel Xeon).", "PBEsol+U search for the lowest filling of the orbitals (20 atoms, 8 k-points, spin-polarised, light settings): 86 s on 4 vCPUs (Intel Xeon).", "HSE06 single point (20 atoms, 32 k-points, spin-polarised): 8.1 min on 16 vCPUs (Intel Xeon).", "r²SCAN single point with independent-particle optics, 2 runs (20 atoms, 144 k-points, spin-polarised): 46 s (1 k-point for the optics, 72 empty bands) and 33 min (111 empty bands, k·p interpolation between the k-points) on 16 vCPUs (Intel Xeon).", "Together these used 17 vCPU-hours."]}}